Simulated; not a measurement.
{"formula": "La3CoBi", "space_group": "Pm-3m", "property": "plasma frequency and Fermi velocity", "method": {"name": "r²SCAN+rVV10", "program": "The DFT code and BoltzTraP2 26.3.1", "known_error": "In our tests on 28 metals, its plasma frequencies missed the measured ones by 13% in the median and were mostly too high, most of all in the magnets Fe and FeSn, at 1.7 and 2.6 times the measured."}, "notes": ["BoltzTraP2 interpolated the bands from 172 irreducible k-points. The sums over the Fermi surface are at 300 K, without spin–orbit coupling. The plasma frequency is Drude's, unscreened. All electrons are taken to have one mean free path λ, which isn't calculated. Correlations that make electrons heavier are left out.", "These are the figures of the magnetic order that is given, and can change much with that order.", "The remaining notes are on the crystal's structure and ground state.", "r²SCAN puts the magnetic metals Cr, Fe and Co too low in energy beside many of their compounds, so one that has been made can seem unstable, most of all where that element is among its competing phases."], "caution": "The crystal's structure or ground state is in some doubt; see the notes after the results.", "structure": {"cell": {"a": 5.28}, "sites": [["La", "3c", 0, 0.5, 0.5], ["Co", "1b", 0.5, 0.5, 0.5], ["Bi", "1a", 0, 0, 0]], "relaxed_in": "r²SCAN+rVV10", "starting_structure": "a calculated one from the Alexandria database"}, "values": {"plasma_frequency_eV": 2.62, "rms_fermi_velocity_1e5_m_per_s": 3.38, "resistivity_times_mean_free_path_1e-16_ohm_m2": 28.0}, "ground_state": {"method": "r²SCAN+rVV10", "program": "dft", "energy_above_hull_meV_per_atom": 65, "magnetic_order": "antiferromagnetic"}, "notes_on_the_results": {"notes": ["On their own k-mesh, these sums have 0.68 states per eV and atom at the Fermi level.", "The remaining notes are on the crystal's structure and ground state.", "Another structure of this formula, one built by analogy with a form of La₃CoSb, in space group Pnma, lies 64 meV per atom below the crystal.", "DFT often gives a metal weak moments that the real one lacks, so this one's may not be real."]}, "run_times": {"this_property": ["r²SCAN+rVV10 single point with band energies, 7 runs (10 atoms, 7×7×7 k-mesh, spin-polarised): from 10 s (bands at 20 k-points) to 74 s (bands at 320 k-points) on 16 vCPUs (Intel Xeon), summing to 4.3 min.", "BoltzTraP2, band interpolation and Boltzmann transport, 4 runs (10 atoms, 14 bands): from 5 s (20 irreducible k-points) to 6 s (172 irreducible k-points) on 4 vCPUs (AMD EPYC), summing to 21 s.", "Together these used 70 vCPU-minutes."]}}